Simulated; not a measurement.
{"formula": "Ba2ZnRhO6", "space_group": "Fm-3m", "property": "magnetic ordering temperature, exchange couplings and magnons", "method": {"name": "r²SCAN linear response, with a classical Monte Carlo", "program": "The DFT code and UppASD 6.0.2", "known_error": "On insulators it came within a fifth of the measured ordering temperature for 10 of 16 in our first test, but within a quarter for only 3 of 11 in a second, where it gave 0.5 to 5 times the measured one."}, "notes": ["These values belong to the calculated collinear order, which may well not be the real one, and another order would have others.", "The spins are turned slightly, with all the electrons free to relax, and the energy is mapped on E = −Σ J e·e over pairs of unit vectors, so a positive J favours parallel spins.", "The response is on a k-mesh of 108 points, with 212 empty bands and a smearing of 0.05 eV.", "The model leaves out anisotropy, which can hold a collinear order against a small gain.", "The Curie–Weiss temperature is much rougher than an ordering temperature, and can have the wrong sign where couplings compete.", "A coupling's neighbours are the number of such pairs that an atom of its first site has, on average.", "With the same couplings, quantum spins S would have mean-field and Curie–Weiss temperatures (S + 1)/S times as large as these classical ones.", "The remaining notes are on the crystal's structure and ground state.", "r²SCAN can choose the wrong magnetic order, or give one to a crystal that really has none."], "caution": "Some of these results are doubtful; see the notes after them.", "values": {"neel_temperature_K": null, "mean_field_temperature_K": null, "curie_weiss_temperature_K": -203, "model_keeps_the_order": false, "magnon_bandwidth_meV": null, "mean_spins_with_what_they_induce_μB": {"Rh": 2.87}, "chief_couplings": [{"pair": "Rh–Rh", "distance_Å": 5.71, "neighbours": 12, "spins": "67% opposed", "J_meV": -4.41}, {"pair": "Rh–Rh", "distance_Å": 8.07, "neighbours": 2, "spins": "parallel", "J_meV": 0.13}, {"pair": "Rh–Rh", "distance_Å": 8.07, "neighbours": 4, "spins": "parallel", "J_meV": 0.01}, {"pair": "Rh–Rh", "distance_Å": 9.88, "neighbours": 8, "spins": "parallel", "J_meV": 0.06}, {"pair": "Rh–Rh", "distance_Å": 9.88, "neighbours": 16, "spins": "opposed", "J_meV": 0.01}]}, "structure": {"cell": {"a": 8.07}, "sites": [["Ba", "8c", 0.25, 0.25, 0.25], ["Zn", "4a", 0, 0, 0], ["Rh", "4b", 0.5, 0.5, 0.5], ["O", "24e", 0.2595, 0, 0]], "relaxed_in": "r²SCAN", "starting_structure": "a calculated one from the Alexandria database"}, "ground_state": {"method": "r²SCAN", "program": "dft", "energy_above_hull_meV_per_atom": 0, "magnetic_order": "antiferromagnetic"}, "notes_on_the_results": {"notes": ["In this calculation it is an insulator. The moment on O (0.20 μB) counts as induced, and not as a spin.", "All of one atom's couplings add up to: Rh +14.8 meV. In such a sum each counts as positive where it favours this order. The model fades them out between 7 and 14 Å, and each sum is of the faded ones, though the chief couplings are given whole. Pairs that the crystal's symmetry relates have different couplings in this order, which no Heisenberg model on a rigid lattice would give. The couplings are therefore averaged, and then add up to: Rh +17.7 meV. In the model, parallel spins lie 35 meV per spin above this order, with the structure held.", "Cooled in UppASD, the model ends in a spiral or canted state, 0.08 meV per spin below this order. That gain is 0.9% of the cooled state's energy. In that state the Rh–Rh pairs at 5.71 Å that are opposed in this order have a mean cosine of −0.50, and the Rh–Rh pairs at 5.71 Å that are parallel in this order have a mean cosine of 0.00. That is for the averaged couplings. With those that were calculated, a small turn lowers this order's energy markedly, so a canted state or another order may lie lower.", "In a classical Monte Carlo (UppASD) the cooled state orders at 23 K, against 69 K in mean field. Since that state isn't the collinear order that was calculated, neither of its temperatures is given as a value. Couplings from small turns may not hold so far from the calculated order, so they suggest only that turning some spins would lower it.", "In our tests this response put near neighbours' couplings up to about 4 meV too far in favour of the order that it started from. With couplings as weak as these, that can decide whether the order is stable, and raise its temperature and its magnons' energies and speeds.", "The remaining notes are on the crystal's structure and ground state.", "Without a U, the gap in r²SCAN of a compound with moments on an open d shell can be several times too narrow.", "The ground state leaves out spin–orbit coupling, which is strong on Rh, and can change or remove the moments, and with them the order and any gap."]}, "run_times": {"this_property": ["r²SCAN single point (20 atoms, 64 k-points, spin-polarised, light settings): 25 s on 4 vCPUs (AMD EPYC).", "r²SCAN single point with exchange couplings (20 atoms, 108 k-points, spin-polarised): 2.8 min on 16 vCPUs (AMD EPYC).", "UppASD, classical Heisenberg Monte Carlo temperature scan with the model's ground state (2 spins and 86 couplings per cell, supercells of some thousands of spins): 22 s on 16 vCPUs (Intel Xeon).", "Together these used 52 vCPU-minutes."]}}